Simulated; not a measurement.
{"material": "amorphous SiO₂/largely crystalline HfO₂ with an oxide layer of 75% Pa and 25% In", "family": "dipole layers between amorphous silica and largely crystalline hafnia", "design": {"dopant": "In", "codopant": "Pa", "share": 75}, "added_cations_1e14_per_cm2": {"In": 1.81, "Pa": 5.44}, "method": "Learned potentials made this structure. NEP89 quenched the two films, and PET-MAD relaxed them, and then, with every mass set to 25 u, melted the middle of the stack at 5000 K, held it at 3200 K for 4.5 ps, cooled it to 1400 K in 9 ps and then to 100 K, and relaxed it. r²SCAN at 500 eV (PAW, Γ point, dipole correction) then relaxed it for up to 12 steps, towards 0.12 eV/Å. Atoms tagged 0 stayed where the potentials put them, and those tagged 2 moved as one body. The undoped stacks' and crystalline oxides' values were calculated beforehand in the DFT code, with the same PAW files. A threshold shift is the vacuum step of a blank, which is the same stack with a layer of HfO₂, less this stack's.", "check_against_measurements": "This method missed its check: for six elements, differences between mean shifts were 0.32 V off, where 0.25 was allowed and predicting no change gives 0.44. That supports a large change's direction, and not its size. The other quantities are unchecked. No measured shift was compared for In. No measured shift was compared for Pa.", "limits": "There is no silicon channel, gate metal or fixed charge, and the layer was put at the interface by hand. The potentials have no explicit long-range electrostatics. PET-MAD's energies favour large dipoles more than r²SCAN's do, so it probably exaggerates differences between layers. The slab's free faces can set its gap. The melt's height is fixed by an assumed volume for each oxide, which the added thickness mostly repeats.", "note": "This is one small glass. Its step scatters from glass to glass by 0.6 to 1.2 V, depending on the layer, so only the mean of many is a prediction. A state's shares are as the DFT code divides it among the atoms, and another division would give other shares.", "zero_of_the_shifts": "The blank only adds HfO₂ to HfO₂, which should shift nothing, yet its vacuum step lies 0.26 ± 0.05 V from that of the stack with no layer, for an unknown cause. So the zero of these shifts is unsure by about that much, and those from the blank were mostly more negative than the measured ones. This layer's mean shift is negative from the blank and positive from the stack with no layer, so the calculation doesn't show which way it moves a threshold.", "threshold_shift_of_all_cells_V": {"mean": -0.176, "standard_error": 0.06, "cells": 127, "mean_from_the_stack_with_no_layer": 0.085}, "r2SCAN": {"vacuum_step_hafnia_less_silica_eV": -0.923, "slab_gap_eV": 2.716, "highest_filled_state_shares": {"O": 0.95, "Si": 0.0, "Hf": 0.05, "Pa": 0.0, "In": 0.0}, "lowest_empty_state_shares": {"O": 0.1, "Si": 0.0, "Hf": 0.01, "Pa": 0.89, "In": 0.0}, "threshold_shift_V": -0.473, "largest_force_left_eV_per_angstrom": 0.192, "dopants": {"In": {"effective_coordination_number": 4.36, "oxygen_bond_angstrom": 2.091, "share_of_its_oxygens_on_Si": 0.29, "share_of_its_oxygens_on_Hf": 0.86}, "Pa": {"effective_coordination_number": 5.36, "oxygen_bond_angstrom": 2.187, "share_of_its_oxygens_on_Si": 0.32, "share_of_its_oxygens_on_Hf": 0.65}}, "Si_O_Si_bridges": 42, "oxygens_on_one_Si": 12, "O_O_bonds": 0}, "structure_from_the_learned_potentials": {"cell_angstrom": [10.5, 10.5, 30.0], "elements": "O O Si O Si O O O O O Si Si O O O O O O O Si O O Si O O O O O Si O O O O Si O Si O Si O O Si O O O Si O O O Si O Si Si Si Si Si O O O O O O O O O Si Si Si Si O Si O Si O O O Hf O O O O O O O Hf Hf O O O O O Hf Hf O O O O O O Hf Hf O O Hf O Hf O O Hf Hf O Hf Hf O O Hf O Hf O O Hf O O O O O O Hf O Hf O O Hf O O O Hf O Hf Hf O O Hf Hf O O O Pa O In Pa Pa O O O Pa O O O O O In O O O Pa O O O Pa O", "tags": "11101100100001111100010011001010101110101001101101000000001100000111111121221212111222211121221111211111122112211222122221212222112211121122211211111111111111111111111111", "positions_angstrom": [[3.935, 2.578, 12.288], [10.321, 1.334, 9.352], [1.314, 0.697, 9.451], [2.556, 7.418, 8.846], [3.11, 1.272, 11.764], [6.711, 0.249, 12.143], [2.048, 0.667, 8.019], [3.734, 3.728, 6.085], [1.39, 9.638, 9.954], [0.396, 8.59, 7.801], [4.088, 7.032, 8.496], [5.14, 9.681, 6.966], [4.251, 5.845, 7.408], [5.952, 6.789, 14.742], [9.939, 5.719, 11.627], [8.595, 1.174, 13.693], [0.127, 7.359, 9.945], [10.209, 4.083, 9.559], [7.866, 5.01, 7.696], [4.957, 4.532, 6.77], [5.914, 10.472, 8.168], [8.216, 10.472, 9.465], [1.022, 4.642, 8.659], [4.654, 8.32, 7.706], [6.547, 2.68, 13.048], [6.173, 9.048, 10.298], [7.579, 8.41, 7.997], [7.849, 2.363, 8.436], [7.588, 1.56, 12.466], [9.134, 9.117, 5.924], [0.664, 3.717, 12.323], [1.551, 3.405, 7.747], [6.871, 4.413, 10.013], [1.189, 8.236, 9.149], [4.188, 0.144, 11.293], [9.326, 7.037, 10.82], [8.039, 9.192, 14.583], [7.139, 3.821, 8.516], [2.079, 5.962, 13.302], [9.204, 5.132, 5.553], [0.421, 4.554, 10.981], [6.347, 9.361, 5.891], [3.873, 10.435, 6.293], [1.774, 5.03, 10.07], [5.517, 9.794, 11.596], [7.524, 7.031, 5.81], [6.424, 6.183, 11.964], [2.185, 1.605, 10.479], [2.306, 0.413, 6.435], [5.343, 8.672, 12.722], [7.704, 5.474, 6.148], [7.001, 9.549, 8.991], [0.225, 5.644, 5.941], [2.143, 3.384, 6.205], [7.676, 8.526, 6.372], [5.615, 3.677, 7.987], [6.231, 4.824, 5.741], [2.024, 1.841, 5.702], [5.167, 6.56, 9.654], [8.383, 2.007, 11.114], [0.423, 7.21, 5.485], [0.58, 5.734, 7.535], [1.295, 9.807, 5.77], [1.266, 4.502, 5.376], [0.193, 8.676, 6.21], [4.959, 2.932, 13.519], [6.552, 5.978, 10.373], [8.72, 1.5, 9.582], [7.985, 6.702, 9.969], [1.912, 9.987, 13.986], [2.926, 8.784, 13.647], [8.34, 0.224, 14.988], [9.194, 6.91, 22.789], [4.572, 3.064, 20.151], [7.444, 9.663, 24.563], [5.697, 8.374, 24.183], [2.046, 4.552, 18.771], [2.199, 4.39, 22.599], [9.165, 0.107, 18.85], [3.948, 1.98, 24.622], [5.118, 4.444, 14.068], [4.436, 2.001, 14.756], [0.251, 3.005, 20.434], [9.201, 3.132, 24.187], [0.446, 0.546, 23.088], [5.702, 4.382, 22.602], [0.45, 1.98, 24.616], [3.707, 2.62, 17.27], [0.342, 0.415, 20.918], [7.533, 5.556, 21.004], [9.195, 8.375, 24.181], [9.258, 9.589, 20.569], [3.942, 9.664, 24.557], [7.446, 7.223, 24.61], [0.059, 5.258, 16.564], [7.788, 5.794, 16.593], [1.644, 7.003, 15.582], [9.3, 3.891, 14.878], [7.446, 5.791, 23.083], [5.735, 4.747, 20.484], [7.468, 0.289, 20.959], [9.118, 5.374, 18.805], [2.24, 10.088, 20.281], [7.106, 3.094, 20.437], [7.704, 6.897, 18.27], [3.943, 7.225, 24.609], [3.946, 4.42, 24.555], [0.179, 1.561, 18.847], [8.991, 4.091, 16.983], [0.442, 9.666, 24.553], [3.945, 5.794, 23.083], [6.99, 5.004, 14.836], [4.032, 0.511, 20.995], [7.45, 1.978, 24.624], [3.947, 0.546, 23.095], [0.448, 4.421, 24.55], [1.991, 5.333, 16.955], [5.7, 9.633, 22.604], [2.197, 6.913, 22.785], [5.701, 3.129, 24.189], [2.199, 1.661, 22.801], [5.909, 6.054, 18.864], [5.696, 6.907, 22.792], [5.997, 1.032, 18.427], [2.194, 9.636, 22.599], [9.198, 4.386, 22.599], [2.199, 3.132, 24.185], [5.699, 1.657, 22.808], [2.422, 2.176, 15.944], [0.814, 2.334, 17.118], [9.197, 1.661, 22.803], [7.448, 0.544, 23.096], [0.295, 5.61, 20.902], [0.674, 8.522, 20.409], [3.909, 5.48, 20.951], [2.195, 8.377, 24.178], [6.55, 8.488, 17.844], [0.195, 6.911, 19.408], [0.445, 5.796, 23.077], [7.451, 4.419, 24.558], [9.19, 9.636, 22.602], [8.986, 4.093, 20.419], [5.831, 1.398, 20.357], [0.447, 7.225, 24.605], [0.489, 9.274, 14.312], [2.175, 1.568, 19.569], [0.333, 5.086, 14.073], [9.71, 7.857, 17.5], [7.524, 10.305, 17.691], [0.594, 9.054, 16.505], [3.594, 7.009, 14.532], [3.932, 8.46, 16.232], [1.257, 10.098, 18.262], [2.004, 4.027, 15.232], [4.273, 7.57, 18.029], [7.059, 3.492, 16.241], [2.117, 0.696, 12.923], [1.876, 7.071, 18.193], [7.019, 0.678, 15.868], [3.64, 8.843, 19.44], [5.581, 2.113, 16.601], [8.724, 7.817, 19.822], [8.935, 8.174, 11.872], [2.163, 0.173, 15.478], [2.423, 3.527, 20.462], [9.47, 0.134, 16.165], [9.058, 2.847, 18.567], [3.924, 5.903, 16.573], [7.291, 7.764, 13.224], [8.482, 6.108, 13.941]]}, "structure_after_r2SCAN": {"cell_angstrom": [10.5, 10.5, 30.0], "elements": "O O Si O Si O O O O O Si Si O O O O O O O Si O O Si O O O O O Si O O O O Si O Si O Si O O Si O O O Si O O O Si O Si Si Si Si Si O O O O O O O O O Si Si Si Si O Si O Si O O O Hf O O O O O O O Hf Hf O O O O O Hf Hf O O O O O O Hf Hf O O Hf O Hf O O Hf Hf O Hf Hf O O Hf O Hf O O Hf O O O O O O Hf O Hf O O Hf O O O Hf O Hf Hf O O Hf Hf O O O Pa O In Pa Pa O O O Pa O O O O O In O O O Pa O O O Pa O", "tags": "11101100100001111100010011001010101110101001101101000000001100000111111121221212111222211121221111211111122112211222122221212222112211121122211211111111111111111111111111", "positions_angstrom": [[3.992, 2.448, 12.217], [10.306, 1.339, 9.342], [1.292, 0.69, 9.439], [2.556, 7.418, 8.846], [3.092, 1.177, 11.732], [6.566, 0.314, 12.11], [2.048, 0.667, 8.019], [3.734, 3.728, 6.085], [1.363, 9.637, 9.956], [0.396, 8.59, 7.801], [4.088, 7.032, 8.496], [5.14, 9.681, 6.966], [4.251, 5.845, 7.408], [6.065, 6.623, 14.619], [10.046, 5.744, 11.647], [8.58, 1.004, 13.625], [0.117, 7.355, 9.926], [10.213, 4.108, 9.568], [7.866, 5.01, 7.696], [4.957, 4.532, 6.77], [5.914, 10.472, 8.168], [8.21, 10.47, 9.477], [1.022, 4.642, 8.659], [4.654, 8.32, 7.706], [6.582, 2.678, 13.128], [6.185, 9.024, 10.293], [7.579, 8.41, 7.997], [7.849, 2.363, 8.436], [7.564, 1.519, 12.465], [9.134, 9.117, 5.924], [0.644, 3.686, 12.296], [1.551, 3.405, 7.747], [6.872, 4.392, 10.016], [1.189, 8.236, 9.149], [4.092, -0.018, 11.26], [9.351, 7.028, 10.839], [7.987, 9.083, 14.647], [7.139, 3.821, 8.516], [2.523, 5.774, 12.915], [9.204, 5.132, 5.553], [0.482, 4.553, 10.965], [6.347, 9.361, 5.891], [3.873, 10.435, 6.293], [1.818, 5.015, 10.046], [5.479, 9.735, 11.583], [7.524, 7.031, 5.81], [6.398, 6.083, 11.984], [2.163, 1.582, 10.478], [2.306, 0.413, 6.435], [5.389, 8.599, 12.715], [7.704, 5.474, 6.148], [7.001, 9.549, 8.991], [0.225, 5.644, 5.941], [2.143, 3.384, 6.205], [7.676, 8.526, 6.372], [5.615, 3.677, 7.987], [6.231, 4.824, 5.741], [2.024, 1.841, 5.702], [5.18, 6.555, 9.653], [8.353, 1.999, 11.121], [0.423, 7.21, 5.485], [0.58, 5.734, 7.535], [1.295, 9.807, 5.77], [1.266, 4.502, 5.376], [0.193, 8.676, 6.21], [4.93, 2.829, 13.489], [6.545, 5.949, 10.388], [8.706, 1.5, 9.588], [7.996, 6.669, 10.023], [1.929, 9.817, 13.865], [2.872, 8.64, 13.372], [8.37, 0.119, 14.979], [9.07, 6.617, 22.534], [4.395, 2.832, 19.894], [7.32, 9.37, 24.308], [5.573, 8.081, 23.928], [1.637, 4.661, 18.609], [2.074, 4.097, 22.345], [9.044, -0.223, 18.633], [3.824, 1.687, 24.367], [5.023, 4.35, 14.019], [4.401, 1.849, 14.691], [0.132, 2.761, 20.168], [9.076, 2.838, 23.933], [0.322, 0.253, 22.834], [5.578, 4.089, 22.348], [0.326, 1.687, 24.362], [3.423, 2.801, 17.031], [0.24, 0.122, 20.652], [7.408, 5.296, 20.726], [9.071, 8.082, 23.927], [9.225, 9.225, 20.32], [3.817, 9.371, 24.302], [7.321, 6.93, 24.355], [-0.001, 4.967, 16.303], [7.802, 5.583, 16.43], [1.501, 6.497, 15.112], [9.023, 3.725, 14.694], [7.322, 5.498, 22.828], [5.593, 4.492, 20.232], [7.318, 0.022, 20.68], [9.088, 5.059, 18.58], [2.157, 9.854, 20.0], [6.949, 2.851, 20.208], [7.622, 6.604, 18.13], [3.819, 6.932, 24.354], [3.822, 4.127, 24.3], [0.031, 1.285, 18.622], [8.932, 3.806, 16.82], [0.317, 9.372, 24.299], [3.82, 5.5, 22.828], [7.021, 4.766, 14.674], [3.905, 0.246, 20.75], [7.326, 1.685, 24.369], [3.822, 0.253, 22.84], [0.324, 4.128, 24.296], [2.004, 5.026, 16.662], [5.576, 9.34, 22.35], [2.072, 6.62, 22.53], [5.576, 2.835, 23.935], [2.075, 1.367, 22.546], [5.781, 5.801, 18.619], [5.572, 6.614, 22.538], [5.702, 0.815, 18.227], [2.069, 9.343, 22.344], [9.074, 4.092, 22.345], [2.075, 2.839, 23.93], [5.575, 1.364, 22.553], [2.241, 1.992, 15.741], [0.646, 2.236, 16.925], [9.072, 1.368, 22.549], [7.323, 0.25, 22.841], [0.198, 5.34, 20.704], [0.644, 8.217, 20.043], [3.735, 5.186, 20.677], [2.071, 8.084, 23.924], [6.478, 8.216, 17.667], [0.243, 6.524, 19.082], [0.321, 5.502, 22.823], [7.326, 4.126, 24.303], [9.066, 9.343, 22.348], [8.849, 3.807, 20.206], [5.683, 1.162, 20.19], [0.322, 6.932, 24.35], [0.502, 9.098, 14.2], [2.058, 1.417, 19.348], [0.147, 5.007, 14.014], [9.705, 7.582, 17.303], [7.294, 10.104, 17.623], [0.56, 8.794, 16.35], [3.65, 6.766, 14.101], [3.856, 8.204, 15.884], [1.163, 9.97, 18.034], [1.806, 3.753, 14.908], [4.221, 7.377, 17.689], [6.893, 3.388, 16.204], [2.102, 0.655, 12.932], [1.827, 6.969, 17.689], [7.091, 0.666, 15.858], [3.514, 8.638, 19.095], [5.401, 2.065, 16.551], [8.705, 7.455, 19.622], [8.941, 8.147, 11.905], [2.17, -0.053, 15.391], [2.258, 3.391, 20.169], [9.614, -0.004, 16.02], [8.864, 2.512, 18.373], [3.866, 5.712, 16.334], [7.314, 7.675, 13.247], [8.582, 6.018, 13.862]]}, "run_times": ["melt and quench of 2 cells with the learned potential PET-MAD, 64 runs (170 atoms): 4,447 to 6,312 s each on 4 vCPUs (AMD EPYC).", "r²SCAN relaxation, 128 runs (170 atoms): 335 to 3,341 s each on 16 vCPUs (AMD EPYC, Intel Xeon).", "HSE06 single point, 4 runs (170 atoms): 583 to 734 s each on 16 vCPUs (AMD EPYC)."]}